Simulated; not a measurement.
{"formula": "Na2AcIrO6", "space_group": "P2_1/c", "property": "Mössbauer parameters", "of": {"nucleus": "193Ir"}, "method": {"name": "r²SCAN", "program": "dft", "known_error": "These runs use the DFT code's usual PAW data, as the ground state did."}, "notes": ["The hyperfine field rests on the calculated magnetic order, leaves out its orbital and dipolar parts, which can be as large, and isn't given as a value. It has hardly been tested at this nucleus, and may be several times off.", "Spin–orbit coupling is left out, which can move the gradients at and beside Ir. In our tests it moved some heavy elements' by next to nothing, and Bi's in Bi₂Se₃ by over half.", "The gradients are those of the magnetic state, whose order, uneven filling of the orbitals or slight distortion can give a site a gradient or an asymmetry that the structure's symmetry forbids.", "The gradient at Ir depends on how its open d shell is filled, which spin–orbit coupling, left out here, can change. In our tests on four salts of Fe with nearly degenerate d orbitals, the splittings were mostly 1.6 to 3 times too large.", "The remaining notes are on the crystal's structure and ground state.", "The magnetic orders were compared without spin–orbit coupling, which is strong on Ir, and can change which is lowest.", "r²SCAN can choose the wrong magnetic order, or give one to a crystal that really has none."], "caution": "The crystal's structure or ground state is in some doubt; see the notes after the results.", "structure": {"cell": {"a": 5.641, "b": 6.024, "c": 9.907, "beta": 124.62}, "sites": [["Na", "4e", 0.2213, 0.0415, 0.7317], ["Ac", "2a", 0, 0, 0], ["Ir", "2d", 0.5, 0, 0.5], ["O", "4e", 0.1836, 0.1629, 0.4599], ["O", "4e", 0.2556, 0.7411, 0.4114], ["O", "4e", 0.4042, 0.0784, 0.2893]], "relaxed_in": "r²SCAN", "starting_structure": "a calculated one from the Alexandria database"}, "values": {"sites": {"Ir": {"isomer_shift_mm_per_s": 1.61, "quadrupole_splitting_mm_per_s": 2.21, "Vzz_1e21_V_per_m2": 13.1, "asymmetry": 0.78, "Vzz_axis": "at 80° to its shortest bond (to O)", "contact_hyperfine_field_T": null}}}, "ground_state": {"method": "r²SCAN", "program": "dft", "energy_above_hull_meV_per_atom": 110, "magnetic_order": "antiferromagnetic"}, "notes_on_the_results": {"notes": ["The parameters are for atoms at rest. Velocities are for the γ ray of 73 keV. The splitting has the sign of eQVzz, for the ground level's tabulated quadrupole moment Q of +751 mb (Stone, IAEA, INDC(NDS)-0833, 2021).", "At Ir the calculation gives a contact hyperfine field of size 59.3 T.", "By Löwdin's projections in the DFT code, Ir's d orbitals hold 6.42 electrons, and dxy + dx²−y² − (dxz + dyz)/2 − dz² is +0.11, with z along the axis of Vzz. These counts move charge from anions to cations, so they compare only between sites with like neighbours, and to about 0.03 electron. A positive imbalance makes Vzz more positive, but uneven p orbitals, which aren't counted, often outweigh it.", "The isomer shift is against Ir metal, from the density at the nucleus by a straight line that is fitted to the measured shifts of 7 sites. So few sites make the known error itself unsure, and five of them are complex ions, which we calculated in salts of our own choice.", "The remaining notes are on the crystal's structure and ground state.", "Without a U, the gap in r²SCAN of a compound with moments on an open d shell can be several times too narrow.", "We don't give the band gap with spin–orbit coupling, which is in doubt."]}, "run_times": {"this_property": ["r²SCAN single point with electric field gradients (40 atoms, 210 k-points, spin-polarised): 4.0 min on 16 vCPUs (Intel Xeon).", "r²SCAN single point with electric field gradients on a coarser k-mesh as a check (40 atoms, 96 k-points, spin-polarised): 2.0 min on 16 vCPUs (Intel Xeon).", "r²SCAN single point (40 atoms, 72 k-points, spin-polarised): 71 s on 16 vCPUs (AMD EPYC).", "Together these used 1.9 vCPU-hours."]}}